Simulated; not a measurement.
{"material": "amorphous SiO₂/largely crystalline HfO₂ with an oxide layer of 75% P and 25% La", "family": "dipole layers between amorphous silica and largely crystalline hafnia", "design": {"dopant": "La", "codopant": "P", "share": 75}, "added_cations_1e14_per_cm2": {"La": 1.81, "P": 5.44}, "method": "Learned potentials made this structure. NEP89 quenched the two films, and PET-MAD relaxed them, and then, with every mass set to 25 u, melted the middle of the stack at 5000 K, held it at 3200 K for 4.5 ps, cooled it to 1400 K in 9 ps and then to 100 K, and relaxed it. r²SCAN at 500 eV (PAW, Γ point, dipole correction) then relaxed it for up to 12 steps, towards 0.12 eV/Å. Atoms tagged 0 stayed where the potentials put them, and those tagged 2 moved as one body. The undoped stacks' and crystalline oxides' values were calculated beforehand in the DFT code, with the same PAW files. A threshold shift is the vacuum step of a blank, which is the same stack with a layer of HfO₂, less this stack's. In trials with P alone, no chain of bonds joined the silica to the hafnia in 3 of 16 cells. The shift of such a cell is that of two separate faces with the oxide between them, and not of a bonded gate stack.", "check_against_measurements": "This method missed its check: for six elements, differences between mean shifts were 0.32 V off, where 0.25 was allowed and predicting no change gives 0.44. That supports a large change's direction, and not its size. The other quantities are unchecked. No measured shift was compared for P.", "limits": "There is no silicon channel, gate metal or fixed charge, and the layer was put at the interface by hand. The potentials have no explicit long-range electrostatics. PET-MAD's energies favour large dipoles more than r²SCAN's do, so it probably exaggerates differences between layers. The slab's free faces can set its gap. The melt's height is fixed by an assumed volume for each oxide, which the added thickness mostly repeats.", "note": "This is one small glass. Its step scatters from glass to glass by 0.6 to 1.2 V, depending on the layer, so only the mean of many is a prediction. A state's shares are as the DFT code divides it among the atoms, and another division would give other shares.", "zero_of_the_shifts": "The blank only adds HfO₂ to HfO₂, which should shift nothing, yet its vacuum step lies 0.26 ± 0.05 V from that of the stack with no layer, for an unknown cause. So the zero of these shifts is unsure by about that much, and those from the blank were mostly more negative than the measured ones.", "threshold_shift_of_all_cells_V": {"mean": -0.51, "standard_error": 0.103, "cells": 127, "mean_from_the_stack_with_no_layer": -0.246}, "r2SCAN": {"vacuum_step_hafnia_less_silica_eV": -1.125, "slab_gap_eV": 4.295, "highest_filled_state_shares": {"O": 0.95, "Si": 0.0, "Hf": 0.04, "La": 0.0, "P": 0.01}, "lowest_empty_state_shares": {"O": 0.37, "Si": 0.0, "Hf": 0.48, "La": 0.15, "P": 0.0}, "threshold_shift_V": -0.4, "largest_force_left_eV_per_angstrom": 0.1, "dopants": {"La": {"effective_coordination_number": 4.02, "oxygen_bond_angstrom": 2.36, "share_of_its_oxygens_on_Si": 0.11, "share_of_its_oxygens_on_Hf": 0.56}, "P": {"effective_coordination_number": 3.91, "oxygen_bond_angstrom": 1.538, "share_of_its_oxygens_on_Si": 0.09, "share_of_its_oxygens_on_Hf": 0.68}}, "Si_O_Si_bridges": 46, "oxygens_on_one_Si": 4, "O_O_bonds": 0}, "structure_from_the_learned_potentials": {"cell_angstrom": [10.5, 10.5, 30.0], "elements": "O Si Si O O O Si O O O O Si O Si Si O Si Si O O O Si Si O O O O O O O O O Si O O O Si Si O O O Si O O O O Si O Si O Si O O O O Si O O Si Si O O Si Si O O Si O Si O O O Hf O O Hf O O Hf O O O Hf Hf Hf O O Hf O O Hf O O Hf O O O Hf O O O O O O Hf Hf O O O O O O O O O O O Hf Hf O O O O O O Hf Hf O O Hf O O Hf Hf Hf O O O O Hf O Hf Hf Hf O O O O O O O O O La La O O O O P P O P O P P O O O P", "tags": "11011110011110101111101110110111100101000000001100000110011111001001000012212211222112212211122211111112211121121222122111212212221122222111122111111111111111111111111111", "positions_angstrom": [[1.517, 2.64, 9.705], [1.732, 8.035, 9.396], [0.545, 3.571, 8.828], [0.29, 2.296, 12.222], [10.126, 4.302, 9.98], [8.51, 2.838, 13.462], [5.114, 2.409, 11.957], [4.433, 6.752, 5.241], [5.133, 9.379, 5.737], [8.444, 9.548, 10.452], [4.857, 5.472, 9.487], [8.688, 4.954, 10.356], [8.874, 0.392, 12.672], [8.955, 9.348, 6.878], [5.534, 10.017, 11.997], [5.259, 4.156, 5.297], [0.423, 7.851, 12.105], [8.361, 9.475, 12.062], [1.402, 9.139, 12.456], [5.122, 2.059, 10.29], [8.459, 4.982, 11.958], [8.358, 6.497, 8.131], [2.624, 9.752, 11.6], [6.249, 3.546, 12.212], [3.825, 2.909, 12.862], [4.256, 7.725, 7.678], [8.749, 6.447, 9.701], [0.734, 6.75, 13.191], [6.817, 6.023, 8.055], [5.665, 1.014, 12.601], [9.389, 8.335, 12.547], [6.824, 9.175, 12.525], [5.877, 0.819, 9.409], [9.848, 2.943, 7.854], [9.446, 10.3, 8.092], [4.036, 9.509, 12.37], [4.066, 5.213, 5.675], [0.944, 1.66, 10.874], [5.896, 3.523, 7.707], [5.955, 1.586, 5.782], [10.474, 4.151, 5.564], [6.244, 3.152, 6.161], [1.408, 8.662, 7.915], [2.59, 8.597, 5.674], [10.284, 9.016, 5.952], [8.441, 7.936, 7.451], [7.583, 4.04, 12.94], [10.162, 0.953, 10.192], [6.064, 0.06, 6.395], [7.864, 3.404, 5.975], [1.165, 8.214, 6.382], [2.559, 4.74, 5.227], [1.379, 4.453, 7.731], [7.49, 1.164, 9.33], [2.234, 0.803, 11.335], [1.242, 4.994, 6.179], [0.971, 6.608, 6.21], [2.494, 6.609, 9.237], [9.619, 1.72, 13.18], [8.866, 0.29, 9.5], [5.619, 10.041, 10.376], [7.35, 4.217, 9.75], [9.262, 3.897, 6.639], [3.867, 6.323, 8.468], [2.719, 9.079, 10.132], [5.434, 0.229, 7.895], [4.122, 8.143, 6.08], [0.539, 7.72, 10.468], [6.134, 4.733, 8.769], [9.126, 5.378, 7.281], [7.634, 10.082, 6.238], [3.843, 5.244, 7.274], [3.394, 3.358, 14.813], [5.645, 7.541, 22.956], [5.644, 10.264, 22.762], [0.5, 7.576, 19.029], [9.144, 7.54, 22.954], [7.396, 5.054, 24.717], [7.203, 7.437, 19.387], [5.598, 6.074, 19.311], [9.147, 10.264, 22.763], [0.394, 2.614, 24.767], [9.144, 3.761, 24.344], [9.286, 5.154, 20.631], [5.38, 8.915, 16.949], [3.893, 5.055, 24.717], [9.142, 2.29, 22.954], [9.43, 10.147, 20.631], [3.894, 7.863, 24.769], [7.394, 2.613, 24.773], [8.039, 0.061, 17.67], [0.465, 0.909, 21.064], [9.058, 6.588, 19.191], [9.146, 9.01, 24.346], [0.395, 7.862, 24.769], [0.395, 10.305, 24.72], [7.406, 8.918, 20.684], [2.026, 4.777, 20.591], [7.213, 2.046, 16.944], [8.692, 4.603, 16.313], [7.403, 6.017, 21.081], [2.097, 6.146, 19.14], [2.214, 8.719, 19.037], [0.393, 5.055, 24.717], [2.145, 3.76, 24.344], [5.389, 4.644, 20.65], [8.42, 3.349, 20.786], [6.379, 0.181, 18.807], [7.394, 10.303, 24.72], [3.843, 8.849, 20.93], [8.59, 1.508, 19.188], [9.146, 5.014, 22.76], [3.949, 0.832, 21.074], [2.145, 10.263, 22.762], [5.645, 5.015, 22.761], [5.645, 2.29, 22.957], [7.261, 1.117, 21.132], [5.645, 3.761, 24.344], [7.394, 6.426, 23.244], [3.682, 3.746, 20.283], [6.329, 2.984, 19.676], [0.431, 6.197, 21.152], [2.145, 2.289, 22.955], [9.45, 9.484, 18.716], [3.894, 2.614, 24.77], [3.894, 1.174, 23.245], [5.544, 10.071, 20.552], [7.395, 7.862, 24.771], [2.144, 5.014, 22.761], [2.145, 9.01, 24.345], [2.514, 0.983, 18.694], [3.662, 10.053, 16.968], [0.394, 6.425, 23.243], [5.645, 9.011, 24.346], [0.393, 1.174, 23.244], [2.144, 7.541, 22.953], [3.894, 10.304, 24.721], [0.352, 4.102, 19.611], [0.4, 8.883, 20.775], [2.234, 10.214, 20.553], [0.406, 7.029, 17.17], [7.394, 1.175, 23.246], [3.894, 6.426, 23.243], [3.737, 7.357, 19.522], [7.136, 4.847, 14.287], [5.248, 2.492, 15.338], [10.371, 1.426, 14.593], [8.23, 6.855, 15.256], [8.938, 10.104, 15.742], [4.266, 6.9, 17.247], [0.903, 9.929, 15.715], [3.818, 6.125, 21.155], [1.657, 4.023, 15.364], [0.285, 3.661, 17.06], [10.404, 7.753, 15.174], [10.128, 1.314, 17.024], [4.222, 5.214, 15.273], [5.348, 7.592, 15.277], [6.367, 5.619, 16.486], [7.606, 2.268, 20.107], [10.269, 0.404, 15.794], [5.285, 8.548, 18.983], [3.292, 0.976, 17.398], [7.284, 8.513, 17.508], [5.855, 1.648, 16.446], [7.72, 5.496, 15.589], [2.679, 1.851, 16.283], [6.067, 0.144, 16.044], [4.729, 1.708, 17.598], [4.972, 6.302, 16.015]]}, "structure_after_r2SCAN": {"cell_angstrom": [10.5, 10.5, 30.0], "elements": "O Si Si O O O Si O O O O Si O Si Si O Si Si O O O Si Si O O O O O O O O O Si O O O Si Si O O O Si O O O O Si O Si O Si O O O O Si O O Si Si O O Si Si O O Si O Si O O O Hf O O Hf O O Hf O O O Hf Hf Hf O O Hf O O Hf O O Hf O O O Hf O O O O O O Hf Hf O O O O O O O O O O O Hf Hf O O O O O O Hf Hf O O Hf O O Hf Hf Hf O O O O Hf O Hf Hf Hf O O O O O O O O O La La O O O O P P O P O P P O O O P", "tags": "11011110011110101111101110110111100101000000001100000110011111001001000012212211222112212211122211111112211121121222122111212212221122222111122111111111111111111111111111", "positions_angstrom": [[1.535, 2.616, 9.661], [1.764, 8.014, 9.36], [0.545, 3.571, 8.828], [0.405, 2.209, 12.183], [10.144, 4.294, 9.977], [8.63, 2.695, 13.376], [5.246, 2.277, 11.912], [4.433, 6.752, 5.241], [5.133, 9.379, 5.737], [8.512, 9.463, 10.447], [4.86, 5.476, 9.486], [8.702, 4.937, 10.338], [9.0, 0.254, 12.658], [8.955, 9.348, 6.878], [5.625, 9.898, 11.962], [5.259, 4.156, 5.297], [0.486, 7.777, 11.999], [8.446, 9.35, 12.059], [1.459, 9.062, 12.392], [5.162, 1.96, 10.264], [8.52, 4.916, 11.938], [8.358, 6.497, 8.131], [2.699, 9.679, 11.564], [6.353, 3.431, 12.168], [3.955, 2.713, 12.816], [4.256, 7.725, 7.678], [8.751, 6.435, 9.7], [0.891, 6.597, 12.961], [6.817, 6.023, 8.055], [5.846, 0.896, 12.525], [9.471, 8.196, 12.52], [6.904, 9.045, 12.498], [5.915, 0.731, 9.408], [9.848, 2.943, 7.854], [9.446, 10.3, 8.092], [4.105, 9.465, 12.358], [4.066, 5.213, 5.675], [1.022, 1.596, 10.817], [5.896, 3.523, 7.707], [5.955, 1.586, 5.782], [10.474, 4.151, 5.564], [6.244, 3.152, 6.161], [1.408, 8.662, 7.915], [2.59, 8.597, 5.674], [10.284, 9.016, 5.952], [8.441, 7.936, 7.451], [7.699, 3.901, 12.886], [10.208, 0.903, 10.18], [6.064, 0.06, 6.395], [7.864, 3.404, 5.975], [1.165, 8.214, 6.382], [2.559, 4.74, 5.227], [1.379, 4.453, 7.731], [7.521, 1.095, 9.367], [2.311, 0.718, 11.232], [1.242, 4.994, 6.179], [0.971, 6.608, 6.21], [2.472, 6.564, 9.199], [9.751, 1.589, 13.128], [8.902, 0.233, 9.525], [5.676, 9.922, 10.337], [7.359, 4.211, 9.734], [9.262, 3.897, 6.639], [3.867, 6.323, 8.468], [2.82, 8.972, 10.114], [5.434, 0.229, 7.895], [4.122, 8.143, 6.08], [0.525, 7.745, 10.367], [6.134, 4.733, 8.769], [9.126, 5.378, 7.281], [7.634, 10.082, 6.238], [3.843, 5.244, 7.274], [3.698, 3.082, 14.776], [6.049, 7.009, 22.754], [6.048, 9.732, 22.561], [0.922, 7.06, 18.852], [9.548, 7.008, 22.753], [7.8, 4.522, 24.516], [7.605, 6.99, 19.138], [5.985, 5.638, 19.102], [9.551, 9.732, 22.561], [0.798, 2.082, 24.566], [9.548, 3.23, 24.142], [9.67, 4.67, 20.437], [5.742, 8.634, 16.837], [4.297, 4.523, 24.516], [9.546, 1.758, 22.753], [9.818, 9.637, 20.421], [4.298, 7.331, 24.568], [7.798, 2.081, 24.571], [8.431, -0.341, 17.474], [0.865, 0.394, 20.867], [9.456, 6.114, 18.994], [9.55, 8.479, 24.144], [0.799, 7.331, 24.567], [0.799, 9.773, 24.518], [7.824, 8.446, 20.457], [2.441, 4.282, 20.383], [7.577, 1.69, 16.795], [8.93, 4.261, 16.209], [7.784, 5.513, 20.865], [2.511, 5.67, 18.944], [2.599, 8.263, 18.847], [0.797, 4.523, 24.516], [2.549, 3.229, 24.142], [5.793, 4.203, 20.437], [8.856, 2.841, 20.61], [6.714, -0.269, 18.558], [7.798, 9.772, 24.518], [4.235, 8.373, 20.749], [8.963, 1.03, 19.007], [9.55, 4.482, 22.558], [4.352, 0.35, 20.88], [2.549, 9.732, 22.561], [6.049, 4.483, 22.56], [6.049, 1.758, 22.755], [7.634, 0.634, 20.929], [6.049, 3.229, 24.143], [7.798, 5.894, 23.042], [4.094, 3.289, 20.03], [6.75, 2.541, 19.504], [0.828, 5.689, 20.948], [2.549, 1.757, 22.753], [9.828, 9.047, 18.496], [4.298, 2.082, 24.568], [4.298, 0.642, 23.044], [5.931, 9.605, 20.359], [7.799, 7.331, 24.57], [2.548, 4.483, 22.559], [2.549, 8.479, 24.143], [2.903, 0.581, 18.58], [3.996, 9.742, 16.78], [0.798, 5.893, 23.041], [6.049, 8.479, 24.144], [0.797, 0.643, 23.043], [2.548, 7.009, 22.751], [4.298, 9.773, 24.519], [0.744, 3.651, 19.384], [0.764, 8.362, 20.568], [2.623, 9.742, 20.354], [0.795, 6.569, 16.978], [7.798, 0.643, 23.044], [4.298, 5.894, 23.042], [4.136, 6.901, 19.336], [7.301, 4.666, 14.258], [5.586, 2.196, 15.223], [10.537, 1.291, 14.527], [8.64, 6.544, 15.171], [9.311, 9.77, 15.548], [4.559, 6.623, 17.12], [1.274, 9.744, 15.394], [4.215, 5.632, 20.956], [1.982, 3.777, 15.288], [0.55, 3.353, 16.91], [10.802, 7.49, 15.045], [10.481, 0.925, 16.918], [4.573, 4.921, 15.197], [5.658, 7.313, 15.148], [6.705, 5.431, 16.45], [8.003, 1.796, 19.931], [10.6, 0.141, 15.608], [5.69, 8.112, 18.836], [3.653, 0.65, 17.272], [7.655, 8.137, 17.308], [6.214, 1.316, 16.292], [8.022, 5.238, 15.518], [3.003, 1.578, 16.224], [6.408, -0.177, 15.85], [5.095, 1.358, 17.46], [5.299, 6.036, 15.91]]}, "run_times": ["melt and quench of 2 cells with the learned potential PET-MAD, 64 runs (170 atoms): 2,454 to 5,757 s each on 4 vCPUs (AMD EPYC, Intel Xeon).", "r²SCAN relaxation, 128 runs (170 atoms): 108 to 1,222 s each on 16 vCPUs (AMD EPYC, Intel Xeon).", "HSE06 single point, 4 runs (170 atoms): 408 to 921 s each on 16 vCPUs (AMD EPYC, Intel Xeon)."]}